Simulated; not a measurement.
{"formula": "Ca2BN2H", "space_group": "Pnma", "property": "lattice thermal conductivity", "of": {"temperature_K": 600}, "method": {"name": "the phonons' Boltzmann equation with three-phonon, four-phonon and isotope scattering, and wave-like tunnelling between branches, on forces from r²SCAN", "program": "The DFT code, phono3py 4.13 and FourPhonon 1.3, with our own scripts for the force constants", "known_error": "In our test of r²SCAN near 300 K on 7 crystals with such strongly damped phonons, it was typically a factor of 1.4 from the measured value, and mostly too low. None of those was a metal or a magnet, or held hydrogen."}, "notes": ["The conductivity is a mean over directions, for the perfect lattice as it is at 0 K, whether or not that survives to this temperature.", "The force constants were fitted to the forces in 58 randomly displaced supercells, with Born charges found by perturbation theory with r²SCAN.", "The strongest bonds set the cubic forces' share, which says little of a loosely held atom.", "The carriers' medians are weighted by the heat that each mode carries, and that of the free path needn't be the product of the other two. These medians follow whichever modes still carry the heat, so more scattering can raise them.", "The carriers' speed along a direction is only its part that way, and the figures that name no direction are of the mean.", "Branches are counted from the lowest at each wavevector.", "The phonons' mesh has 275 wavevectors, and a listed mode's share of the heat is that of all its equivalent wavevectors together. The modes nearest Γ also stand for the longer waves that the mesh misses, so their shares, and those of the lowest frequencies, depend on the mesh. The four-phonon rates are sampled at random, so the lifetime and share of a mode that is scattered mostly that way can be far off.", "Tunnelling between branches is in the conductivity, and is left out of the shares of the heat and of the medians.", "Hydrogen's zero-point motion is large, and its effect on the force constants is left out. In our test, r²SCAN gave LiH 1.5 times its measured conductivity, and NaH 3 times a pressed pellet's.", "An element's sites are numbered in the order in which the structure lists them.", "Wavevectors q are in the reciprocal axes of the conventional cell.", "The remaining notes are on the crystal's structure and ground state.", "The gap in r²SCAN is typically 20 to 30% too narrow, by our tests."], "caution": "Some of these results are doubtful; see the notes after them.", "structure": {"cell": {"a": 9.158, "b": 3.654, "c": 9.953}, "sites": [["Ca", "4c", 0.0264, 0.25, 0.1557], ["Ca", "4c", 0.1768, 0.25, 0.5241], ["B", "4c", 0.2344, 0.25, 0.8236], ["N", "4c", 0.1525, 0.25, 0.9359], ["N", "4c", 0.321, 0.25, 0.7171], ["H", "4c", 0.4592, 0.25, 0.104]], "relaxed_in": "r²SCAN", "starting_structure": "a measured one from the Crystallography Open Database"}, "values": {"conductivity_W_per_m_K": 2.2, "conductivity_by_axis_W_per_m_K": {"a": 1.8, "b": 3.4, "c": 1.4}, "isotopically_pure_conductivity_W_per_m_K": 2.2, "conductivity_in_100_nm_grains_W_per_m_K": 2.0, "conductivity_by_axis_within_one_100_nm_grain_W_per_m_K": {"a": 1.5, "b": 3.1, "c": 1.3}, "frequency_below_which_heat_is_carried_in_100_nm_grains_cm-1": {"50%": 98, "90%": 225}, "percent_of_heat_by_the_lowest_three_branches_in_100_nm_grains": 45, "lattice_thermal_diffusivity_mm2_per_s": 0.87, "isochoric_heat_capacity_MJ_per_m3_K": 2.54, "heat_carriers": {"median_free_path_nm": 5.6, "median_speed_km_per_s": 3.0, "median_lifetime_ps": 1.6, "percent_of_heat_capacity_that_carries_half_the_heat": 1.7}, "heat_carriers_along_the_best_direction": {"median_speed_km_per_s": 2.5, "median_lifetime_ps": 1.3, "percent_of_heat_capacity_that_carries_half_the_heat": 1.9}, "heat_carriers_along_the_worst_direction": {"median_speed_km_per_s": 2.0, "median_lifetime_ps": 2.1, "percent_of_heat_capacity_that_carries_half_the_heat": 0.38}, "frequency_below_which_heat_is_carried_cm-1": {"50%": 81, "90%": 212}, "percent_of_heat_by_frequency_cm-1": {"0 to 50": 26, "50 to 100": 30, "100 to 150": 19, "150 to 200": 13, "200 to 250": 6, "250 to 300": 2, "over 300": 4}, "percent_of_heat_by_branch": {"1": 18, "2": 16, "3": 16, "4": 9, "5": 3, "6": 3, "7 to 72": 34}, "modes_that_carry_the_most_heat": [{"branch": 3, "at": "q = (1/5, 0, 0)", "equivalent_wavevectors": 2, "frequency_cm-1": 48, "speed_km_per_s": 6.1, "lifetime_ps": 13, "percent_of_heat": 4.6}, {"branch": 2, "at": "q = (1/5, 1/11, 0)", "equivalent_wavevectors": 4, "frequency_cm-1": 42, "speed_km_per_s": 3.5, "lifetime_ps": 15, "percent_of_heat": 3.3}, {"branch": 3, "at": "q = (0, 1/11, 0)", "equivalent_wavevectors": 2, "frequency_cm-1": 61, "speed_km_per_s": 7.2, "lifetime_ps": 4.7, "percent_of_heat": 2.8}, {"branch": 3, "at": "q = (0, 1/11, 1/5)", "equivalent_wavevectors": 4, "frequency_cm-1": 66, "speed_km_per_s": 6.4, "lifetime_ps": 3.4, "percent_of_heat": 2.5}, {"branch": 2, "at": "q = (0, 1/11, 1/5)", "equivalent_wavevectors": 4, "frequency_cm-1": 44, "speed_km_per_s": 4.5, "lifetime_ps": 6.0, "percent_of_heat": 2.2}, {"branch": 4, "at": "q = (0, 0, 1/5)", "equivalent_wavevectors": 2, "frequency_cm-1": 47, "speed_km_per_s": 6.7, "lifetime_ps": 5.7, "percent_of_heat": 2.2}, {"branch": 1, "at": "q = (1/5, 1/11, 1/5)", "equivalent_wavevectors": 8, "frequency_cm-1": 39, "speed_km_per_s": 3.1, "lifetime_ps": 5.9, "percent_of_heat": 1.8}, {"branch": 2, "at": "q = (1/5, 0, 1/5)", "equivalent_wavevectors": 4, "frequency_cm-1": 31, "speed_km_per_s": 2.9, "lifetime_ps": 11, "percent_of_heat": 1.5}], "heat_capacity_weighted_anharmonic_linewidth_percent_of_frequency": 5.4, "that_linewidth_without_four_phonon_scattering_percent": 3.1, "cubic_forces_at_classical_thermal_displacements_percent_of_harmonic": 24, "four_phonon_percent_of_heat_carrying_phonons_scattering": 25, "tunnelling_percent_of_conductivity": 21}, "ground_state": {"method": "r²SCAN", "program": "dft", "energy_above_hull_meV_per_atom": 0, "magnetic_order": "none"}, "notes_on_the_results": {"notes": ["The conductivity would be 35% higher without four-phonon scattering, and 2% lower in the relaxation-time approximation.", "Our own correction for the longest sound waves, which phono3py's mesh samples poorly, gives 10% of the conductivity.", "The grains' walls are taken to scatter every phonon. The conductivity in grains includes 0.47 W/(m K) of tunnelling, which was calculated again with the walls' scattering added to the modes' widths. The values by axis within one grain include tunnelling.", "Tunnelling isn't calculated again for the mean values without four-phonon scattering and with one isotope of each element, but is held at 0.47 W/(m K).", "By the fitted force constants, the lowest optical mode at Γ is 51 cm⁻¹, moving the atoms mostly along b, with 63% of its kinetic energy on Ca (34% on Ca1 and 29% on Ca2) and 36% on N (21% on N1 and 14% on N2); and the lowest mode of the waves that double the cell, at q = (0, 0, 1/2), is 30 cm⁻¹, moving the atoms mostly along b, with 66% of its kinetic energy on Ca (34% on Ca1 and 32% on Ca2) and 28% on N (15% on N1 and 13% on N2). Under 40 cm⁻¹ the fit can be off by tens of cm⁻¹, and can hide a weak instability. A mode can be low because its atoms are heavy, so these shares needn't show which atom is held most loosely.", "At 600 K its phonons are strongly damped. Heat then also shifts their frequencies, which is left out, and can change the value by a third or more.", "A separate calculation of its harmonic spectrum, by frozen waves, found no imaginary mode at its own wavevectors."]}, "run_times": {"this_property": ["Drawing of randomly displaced supercells: 3 s on 4 vCPUs (AMD EPYC).", "r²SCAN single point, 8 runs (120 atoms, 1 k-point): 17 to 23 s each on 4 vCPUs (AMD EPYC), summing to 2.9 min.", "r²SCAN single point, 54 runs: from 9 s (120 atoms, 2 k-points) to 24 s (120 atoms, 2×2×2 k-mesh) on 16 vCPUs (AMD EPYC), summing to 11 min.", "r²SCAN DFPT permittivity and Born charges with their ground state (24 atoms, 32 k-points, further k-points of its own for the field's response): 15 s on 16 vCPUs (AMD EPYC).", "phono3py and FourPhonon, phonon Boltzmann transport with three-phonon scattering and randomly sampled four-phonon processes, after a fit of force constants to given forces (24 atoms, 275 three-phonon q-points): 3.9 min on 16 vCPUs (AMD EPYC).", "Together these used 4.3 vCPU-hours."]}}